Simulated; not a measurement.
{"material": "amorphous SiO₂/largely crystalline HfO₂ with an oxide layer of 50% Nd and 50% Sc", "family": "dipole layers between amorphous silica and largely crystalline hafnia", "design": {"dopant": "Sc", "codopant": "Nd", "share": 50}, "added_cations_1e14_per_cm2": {"Nd": 3.63, "Sc": 3.63}, "method": "Learned potentials made this structure. NEP89 quenched the two films, and PET-MAD relaxed them, and then, with every mass set to 25 u, melted the middle of the stack at 5000 K, held it at 3200 K for 4.5 ps, cooled it to 1400 K in 9 ps and then to 100 K, and relaxed it. r²SCAN in our DFT code at 500 eV (PAW, Γ point, dipole correction) then relaxed it for up to 12 steps, towards 0.12 eV/Å. Atoms tagged 0 stayed where the potentials put them, and those tagged 2 moved as one body. The undoped stacks' and crystalline oxides' values were calculated beforehand in our DFT code, with the same PAW files. A threshold shift is the vacuum step of a blank, which is the same stack with a layer of HfO₂, less this stack's. The learned potential is poor for open 4f shells, so it melted La in place of Nd, and only the DFT relaxation tells the two apart. There Nd is trivalent, with its 4f electrons held in the core, so their levels are left out of the gap.", "check_against_measurements": "This method missed its check: for six elements, differences between mean shifts were 0.32 V off, where 0.25 was allowed and predicting no change gives 0.44. That supports a large change's direction, and not its size. The other quantities are unchecked. No measured shift was compared for Nd. Measured with Sc alone, in other stacks: −0.05 V for a whole film of its oxide, with fixed charge taken out (Adachi et al., ECS Transactions 11(4), 157, 2007).", "limits": "There is no silicon channel, gate metal or fixed charge, and the layer was put at the interface by hand. The potentials have no explicit long-range electrostatics. PET-MAD's energies favour large dipoles more than r²SCAN's do, so it probably exaggerates differences between layers. The slab's free faces can set its gap. The melt's height is fixed by an assumed volume for each oxide, which the added thickness mostly repeats.", "note": "This is one small glass. Its step scatters from glass to glass by 0.6 to 1.2 V, depending on the layer, so only the mean of many is a prediction. A state's shares are as our DFT code divides it among the atoms, and another division would give other shares.", "caution": "Some of these results are doubtful; see the notes after them.", "zero_of_the_shifts": "The blank only adds HfO₂ to HfO₂, which should shift nothing, yet its vacuum step lies 0.26 ± 0.05 V from that of the stack with no layer, for an unknown cause. So the zero of these shifts is unsure by about that much, and those from the blank were mostly more negative than the measured ones.", "threshold_shift_of_all_cells_V": {"mean": -0.433, "standard_error": 0.063, "cells": 128, "mean_from_the_stack_with_no_layer": -0.168}, "r2SCAN": {"vacuum_step_hafnia_less_silica_eV": -1.12, "slab_gap_eV": 4.057, "highest_filled_state_shares": {"O": 0.95, "Si": 0.01, "Hf": 0.02, "Nd": 0.01, "Sc": 0.01}, "lowest_empty_state_shares": {"O": 0.29, "Si": 0.01, "Hf": 0.08, "Nd": 0.07, "Sc": 0.55}, "threshold_shift_V": -0.506, "largest_force_left_eV_per_angstrom": 0.066, "dopants": {"Nd": {"effective_coordination_number": 5.35, "oxygen_bond_angstrom": 2.408, "share_of_its_oxygens_on_Si": 0.56, "share_of_its_oxygens_on_Hf": 0.5}, "Sc": {"effective_coordination_number": 4.84, "oxygen_bond_angstrom": 2.088, "share_of_its_oxygens_on_Si": 0.39, "share_of_its_oxygens_on_Hf": 0.56}}, "Si_O_Si_bridges": 41, "oxygens_on_one_Si": 14, "O_O_bonds": 0}, "structure_from_the_learned_potentials": {"cell_angstrom": [10.5, 10.5, 29.0], "elements": "O Si O O O O O O O O O O O Si Si Si O O Si Si O O O O Si Si O Si Si O Si O Si O O O O Si O Si Si O O O Si O O O O O Si O O O O O O O Si O Si O Si O O Si Si Si Si O O O O Hf O O O Hf O O O Hf O O Hf O O Hf Hf O O Hf O O O O Hf O O O O Hf Hf O Hf O Hf Hf O Hf O O O Hf O O Hf O O Hf O O O Hf Hf O Hf O O O O Hf Hf O O Hf O O O O O Hf O O O Nd O Sc O O O Sc O O O Nd O Sc Nd O O O Sc Nd", "tags": "10011000111011110011001000001110011011000111110101101001111000011100110012112122211122112221111112212122222121121222112122112111221221122111222111111111111111111111", "positions_angstrom": [[0.259, 9.981, 12.064], [8.002, 7.991, 6.027], [7.133, 3.147, 7.398], [7.938, 6.616, 9.517], [1.12, 5.839, 10.423], [8.863, 3.274, 5.49], [6.727, 7.056, 5.64], [1.797, 2.548, 8.477], [10.403, 4.779, 12.584], [6.308, 8.798, 12.824], [2.825, 8.001, 9.694], [3.029, 1.208, 6.563], [0.117, 0.751, 9.824], [5.226, 9.784, 12.212], [7.473, 2.457, 15.003], [3.547, 4.718, 12.158], [7.755, 9.486, 5.365], [6.931, 1.698, 5.141], [6.379, 4.31, 11.79], [3.468, 8.799, 14.628], [6.109, 5.636, 7.773], [7.339, 0.576, 7.501], [9.188, 2.286, 18.407], [2.779, 5.827, 8.378], [5.842, 5.8, 6.186], [6.678, 1.872, 8.268], [9.803, 2.257, 7.946], [6.895, 0.259, 5.942], [4.273, 8.722, 9.408], [2.171, 3.844, 11.894], [0.754, 4.484, 11.276], [10.271, 7.116, 8.158], [10.006, 3.238, 6.627], [1.93, 8.255, 14.155], [7.354, 2.995, 11.852], [5.298, 10.439, 5.945], [6.225, 5.024, 10.323], [7.183, 1.467, 11.352], [10.113, 4.796, 7.073], [2.876, 5.554, 6.779], [8.895, 7.682, 8.816], [7.005, 1.753, 9.789], [4.848, 3.786, 12.016], [5.918, 0.785, 12.122], [0.47, 8.24, 14.953], [5.986, 3.008, 14.526], [8.03, 8.326, 7.611], [3.811, 3.41, 16.257], [1.516, 6.285, 6.194], [7.809, 8.243, 16.375], [9.793, 10.208, 10.779], [4.183, 9.732, 8.11], [10.172, 10.33, 17.758], [0.881, 2.665, 5.978], [4.234, 6.1, 6.055], [9.329, 8.877, 9.918], [3.587, 5.881, 11.016], [4.636, 9.584, 10.721], [2.548, 6.404, 9.865], [3.01, 3.944, 6.585], [10.464, 6.344, 6.734], [6.355, 4.455, 5.37], [4.367, 0.51, 7.148], [9.702, 7.468, 14.324], [0.107, 3.354, 10.306], [6.375, 6.22, 9.255], [2.219, 2.569, 6.897], [7.271, 3.165, 5.785], [0.35, 2.213, 9.182], [5.404, 7.538, 9.327], [9.401, 7.14, 5.728], [5.075, 1.674, 8.051], [7.598, 10.107, 19.418], [9.149, 10.148, 23.431], [5.51, 9.785, 17.994], [2.243, 9.799, 18.098], [5.649, 8.684, 22.038], [9.109, 6.003, 19.772], [2.149, 0.907, 21.851], [2.15, 3.432, 22.04], [7.4, 0.941, 23.807], [9.211, 6.406, 16.452], [0.48, 9.97, 20.078], [3.046, 10.086, 15.572], [7.398, 7.566, 22.328], [3.898, 6.192, 23.799], [7.415, 4.804, 19.938], [3.901, 8.545, 18.616], [2.15, 10.149, 23.432], [3.9, 9.0, 23.859], [9.147, 0.901, 21.848], [5.678, 0.676, 19.656], [7.26, 2.048, 20.132], [9.093, 4.932, 17.966], [3.931, 10.028, 19.998], [7.314, 7.344, 20.103], [7.378, 3.333, 18.461], [3.9, 0.942, 23.803], [2.15, 8.682, 22.04], [5.527, 7.24, 18.166], [5.65, 6.158, 21.846], [2.095, 5.862, 19.756], [3.899, 2.317, 22.332], [9.149, 3.427, 22.043], [5.65, 4.901, 23.428], [7.396, 3.751, 23.858], [3.898, 7.568, 22.329], [3.817, 3.438, 18.364], [7.398, 9.0, 23.854], [7.17, 8.483, 18.246], [5.475, 1.975, 18.131], [0.401, 3.748, 23.858], [3.807, 2.083, 20.075], [5.65, 10.15, 23.431], [9.151, 8.679, 22.04], [0.397, 6.19, 23.808], [9.347, 0.704, 19.613], [3.973, 7.324, 20.231], [9.153, 6.151, 21.847], [2.171, 0.706, 19.736], [2.144, 6.156, 21.849], [3.9, 3.751, 23.857], [3.872, 4.809, 19.927], [0.541, 8.563, 18.538], [0.399, 7.562, 22.333], [2.24, 7.317, 18.366], [5.639, 5.889, 19.729], [0.299, 4.816, 20.026], [0.4, 8.998, 23.859], [7.399, 6.192, 23.799], [7.225, 0.822, 15.027], [2.149, 4.9, 23.431], [7.398, 2.314, 22.333], [0.408, 7.3, 20.196], [5.606, 4.548, 18.101], [0.4, 2.314, 22.332], [5.649, 3.434, 22.037], [0.484, 7.752, 16.492], [10.374, 5.101, 15.433], [0.519, 2.042, 20.19], [5.652, 0.908, 21.85], [9.15, 4.899, 23.431], [0.397, 0.939, 23.803], [1.497, 1.633, 14.714], [6.934, 5.287, 12.936], [7.97, 9.243, 14.294], [7.697, 5.694, 15.426], [1.462, 0.034, 13.527], [0.158, 9.861, 14.941], [2.052, 4.504, 18.167], [7.412, 2.94, 16.544], [8.825, 4.924, 13.827], [3.873, 9.744, 13.242], [1.974, 1.883, 17.96], [8.459, 0.449, 11.474], [5.423, 5.279, 15.229], [3.45, 5.176, 13.707], [0.359, 3.416, 18.635], [4.916, 1.381, 15.864], [8.762, 3.002, 14.244], [9.173, 7.518, 18.345], [4.468, 7.718, 15.162], [1.285, 0.46, 16.582], [1.64, 3.953, 14.72]]}, "structure_after_r2SCAN": {"cell_angstrom": [10.5, 10.5, 29.0], "elements": "O Si O O O O O O O O O O O Si Si Si O O Si Si O O O O Si Si O Si Si O Si O Si O O O O Si O Si Si O O O Si O O O O O Si O O O O O O O Si O Si O Si O O Si Si Si Si O O O O Hf O O O Hf O O O Hf O O Hf O O Hf Hf O O Hf O O O O Hf O O O O Hf Hf O Hf O Hf Hf O Hf O O O Hf O O Hf O O Hf O O O Hf Hf O Hf O O O O Hf Hf O O Hf O O O O O Hf O O O Nd O Sc O O O Sc O O O Nd O Sc Nd O O O Sc Nd", "tags": "10011000111011110011001000001110011011000111110101101001111000011100110012112122211122112221111112212122222121121222112122112111221221122111222111111111111111111111", "positions_angstrom": [[0.373, 10.005, 11.971], [8.002, 7.991, 6.027], [7.133, 3.147, 7.398], [7.933, 6.624, 9.522], [1.089, 5.875, 10.392], [8.863, 3.274, 5.49], [6.727, 7.056, 5.64], [1.797, 2.548, 8.477], [10.264, 4.843, 12.493], [6.307, 8.794, 12.816], [2.82, 8.024, 9.684], [3.029, 1.208, 6.563], [0.118, 0.757, 9.78], [5.25, 9.784, 12.178], [7.193, 2.554, 14.915], [3.506, 4.7, 12.079], [7.755, 9.486, 5.365], [6.931, 1.698, 5.141], [6.272, 4.246, 11.724], [3.374, 8.892, 14.521], [6.109, 5.636, 7.773], [7.339, 0.576, 7.501], [8.964, 2.626, 18.054], [2.779, 5.827, 8.378], [5.842, 5.8, 6.186], [6.678, 1.872, 8.268], [9.803, 2.257, 7.946], [6.895, 0.259, 5.942], [4.276, 8.724, 9.397], [2.078, 3.898, 11.905], [0.683, 4.53, 11.242], [10.271, 7.116, 8.158], [10.006, 3.238, 6.627], [1.835, 8.439, 13.98], [7.331, 3.001, 11.768], [5.298, 10.439, 5.945], [6.207, 5.016, 10.288], [7.231, 1.454, 11.332], [10.113, 4.796, 7.073], [2.876, 5.554, 6.779], [8.895, 7.682, 8.816], [7.051, 1.665, 9.765], [4.735, 3.692, 11.826], [5.99, 0.763, 12.121], [0.369, 8.514, 14.739], [5.71, 2.927, 14.301], [8.03, 8.326, 7.611], [3.626, 3.649, 16.063], [1.516, 6.285, 6.194], [7.654, 8.545, 16.112], [9.839, 10.207, 10.752], [4.183, 9.732, 8.11], [9.914, 10.648, 17.502], [0.881, 2.665, 5.978], [4.234, 6.1, 6.055], [9.331, 8.886, 9.907], [3.567, 5.889, 10.976], [4.679, 9.604, 10.683], [2.525, 6.429, 9.848], [3.01, 3.944, 6.585], [10.464, 6.344, 6.734], [6.355, 4.455, 5.37], [4.367, 0.51, 7.148], [9.582, 7.776, 14.131], [0.08, 3.371, 10.278], [6.37, 6.226, 9.25], [2.219, 2.569, 6.897], [7.271, 3.165, 5.785], [0.349, 2.225, 9.172], [5.399, 7.54, 9.31], [9.401, 7.14, 5.728], [5.075, 1.674, 8.051], [7.384, 10.476, 19.145], [8.941, 10.539, 23.155], [5.305, 10.176, 17.669], [2.015, 10.162, 17.847], [5.441, 9.076, 21.762], [8.897, 6.365, 19.517], [1.941, 1.298, 21.575], [1.942, 3.824, 21.763], [7.192, 1.333, 23.531], [9.085, 6.693, 16.182], [0.264, 10.35, 19.813], [2.945, 10.242, 15.385], [7.19, 7.957, 22.051], [3.69, 6.583, 23.523], [7.19, 5.176, 19.697], [3.705, 8.912, 18.325], [1.942, 10.541, 23.156], [3.692, 9.391, 23.583], [8.939, 1.293, 21.572], [5.511, 1.024, 19.396], [7.092, 2.418, 19.861], [8.85, 5.246, 17.742], [3.741, 10.415, 19.695], [7.13, 7.73, 19.833], [7.212, 3.733, 18.207], [3.692, 1.333, 23.526], [1.942, 9.074, 21.764], [5.357, 7.64, 17.924], [5.442, 6.55, 21.57], [1.893, 6.214, 19.491], [3.691, 2.708, 22.056], [8.941, 3.819, 21.767], [5.441, 5.292, 23.152], [7.188, 4.143, 23.582], [3.69, 7.959, 22.053], [3.652, 3.803, 18.14], [7.19, 9.391, 23.578], [6.992, 8.851, 17.95], [5.281, 2.331, 17.905], [0.193, 4.14, 23.582], [3.565, 2.474, 19.812], [5.442, 10.542, 23.155], [8.943, 9.07, 21.764], [0.189, 6.581, 23.532], [9.134, 1.084, 19.331], [3.79, 7.723, 19.958], [8.945, 6.543, 21.571], [1.953, 1.083, 19.473], [1.936, 6.547, 21.573], [3.692, 4.142, 23.581], [3.68, 5.199, 19.675], [0.328, 8.903, 18.299], [0.191, 7.954, 22.057], [2.048, 7.679, 18.131], [5.436, 6.29, 19.467], [0.096, 5.183, 19.73], [0.192, 9.39, 23.583], [7.191, 6.584, 23.523], [6.996, 0.95, 15.218], [1.941, 5.291, 23.155], [7.19, 2.706, 22.057], [0.197, 7.665, 19.94], [5.4, 4.939, 17.832], [0.192, 2.705, 22.056], [5.441, 3.825, 21.761], [0.345, 8.063, 16.284], [10.244, 5.268, 15.297], [0.279, 2.429, 19.903], [5.444, 1.299, 21.574], [8.941, 5.29, 23.155], [0.189, 1.331, 23.527], [1.522, 1.874, 14.546], [6.734, 5.192, 12.93], [7.944, 9.571, 14.142], [7.616, 5.98, 15.171], [1.541, 0.233, 13.39], [0.101, 10.143, 14.722], [1.872, 4.85, 17.895], [7.051, 3.498, 16.242], [8.709, 4.895, 13.755], [3.88, 9.8, 13.154], [1.694, 2.223, 17.69], [8.522, 0.451, 11.512], [5.399, 5.279, 15.101], [3.482, 5.203, 13.61], [0.14, 3.786, 18.321], [4.661, 1.483, 15.784], [8.544, 2.964, 14.17], [8.983, 7.842, 18.077], [4.245, 7.756, 15.141], [1.042, 0.767, 16.367], [1.679, 4.16, 14.708]]}, "notes_on_the_results": {"known_limit": "Where our DFT code holds a lanthanide's 4f shell in the core, it uses pslibrary's PAW files with an added f projector. That projector was set by agreement with VASP, so a repeat in VASP isn't wholly independent. "}, "run_times": ["melt and quench of 2 cells with the learned potential PET-MAD, 64 runs (164 atoms): 2,202 to 6,378 s each on 4 vCPUs (AMD EPYC, Intel Xeon).", "r²SCAN relaxation in our DFT code, 128 runs (164 atoms): 132 to 704 s each on 16 vCPUs (AMD EPYC, Intel Xeon).", "HSE06 single point in our DFT code, 4 runs (164 atoms): 435 to 778 s each on 16 vCPUs (AMD EPYC)."]}